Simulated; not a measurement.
{"formula": "TaNiB2", "space_group": "Pnma", "property": "surface energy and work function", "of": {"face": "(1 0 1)", "termination": "2 Ni, with 2 B at 0.23 Å beneath it as cut"}, "method": {"name": "r²SCAN on a slab", "program": "dft", "known_error": "In our r²SCAN tests, work functions were 0.2 eV too low on average and up to 0.7 (37 faces of 16 crystals), and five elements' mean surface energies within 21% of measurement; compounds' are untested."}, "notes": ["The slab has no spin, so any moment that Ni would take up at the face is left out.", "The surface stress is rough: in our test on one face of a metal, it went from 0.8 to 1.9 N/m with the mesh and the thickness.", "The cut breaks 25.5 Ni–B (2.02 to 2.15 Å), 19.1 Ta–B (2.46 to 2.53 Å), 19.1 Ta–Ni (2.69 to 2.99 Å) and 12.7 Ni–Ni (2.44 Å) bonds per nm², for the two new faces together.", "The slab is bare and stoichiometric. A learned potential (PET-OMat) chose its cut and starting positions, from which r²SCAN relaxed it. A reconstruction may have been missed, and no other thickness was tried.", "The values leave out spin–orbit coupling."], "structure": {"cell": {"a": 5.992, "b": 3.108, "c": 8.132}, "sites": [["Ta", "4c", 0.133, 0.25, 0.1327], ["Ni", "4c", 0.0005, 0.25, 0.6159], ["B", "4c", 0.1715, 0.25, 0.8318], ["B", "4c", 0.241, 0.25, 0.4243]], "relaxed_in": "r²SCAN", "starting_structure": "a measured one from the Crystallography Open Database", "slab": {"atoms": 48, "thickness_A": 14.5, "surface_cell": {"a": 3.11, "b": 10.1, "gamma": 90.0}}}, "values": {"surface_energy_J_per_m2": 3.09, "work_function_eV": 4.54, "tensile_surface_stress_averaged_over_directions_N_per_m": 3.4, "outer_atoms_move_out_from_slab_middle_A": {"Ni": -0.05}}, "ground_state": {"method": "r²SCAN", "program": "dft", "energy_above_hull_meV_per_atom": 0, "magnetic_order": "none"}, "run_times": {"this_property": ["The learned potential PET-OMat, first guess at the structure, which DFT may not use (16 atoms): 9 s on 4 vCPUs (Intel Xeon).", "The learned potential PET-OMat, screening and relaxations of candidate slabs, 4 runs (at most 112 atoms): from 43 s (1 face) to 2.9 min (13 faces) on 16 vCPUs (AMD EPYC), summing to 5.7 min.", "r²SCAN relaxation in a fixed cell (32 atoms, 84 k-points, cell with vacuum, 5 steps): 30 s on 16 vCPUs (AMD EPYC).", "r²SCAN single point, 5 runs: from 96 s (16 atoms, 1,440 k-points) to 2.8 min (32 atoms, 792 k-points) on 4 vCPUs, summing to 10 min.", "r²SCAN single point, 3 runs: from 17 s (16 atoms, 1,386 k-points) to 64 s (64 atoms, 72 k-points, cell with vacuum) on 16 vCPUs (AMD EPYC), summing to 2.2 min.", "r²SCAN relaxation in a fixed cell, 3 runs (cell with vacuum): from 40 s (64 atoms, 36 k-points, 7 steps) to 57 s (48 atoms, 48 k-points, 5 steps) on 16 vCPUs, summing to 2.5 min.", "Together these used 3.6 vCPU-hours.", "These runs were for 4 cuts of its faces together."]}}